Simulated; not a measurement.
{"step": "CH3CH(CH3)OH* → CH3C(CH3)OH* + H*", "covered_by": "CH3*, 6 in the cell, or 5.9 a nm²", "face": "Ru(0001)", "about": "Part of a network of reactions for the thermal atomic layer deposition of Ru on itself. The slab was cut from the crystal at rev-vdW-DF2's lattice (a = 2.711, c = 4.276 Å), and is 6.4 Å thick, with its lowest 50% of atoms held. In rev-vdW-DF2's tests of this slab with Cl, CO and an adatom, a finer k-mesh than the energies' moved an energy of adsorption by up to 0.01 eV (0.5%), a wider cell (where the site was the same) by 0.01 eV (0.6%), and more held layers by 0.07 eV (3.3%), where the percentages are of those energies' mean size.", "method": "Plane-wave PAW DFT in our DFT code. rev-vdW-DF2 made the structures and vibrations, from starts that learned potentials proposed, and r²SCAN+rVV10, optB88-vdW and RPBE are single points on those structures. optB88-vdW is close kin to rev-vdW-DF2, so their agreement shows little. RPBE has no dispersion, so it binds large fragments too weakly, to the slab and to each other. A star marks what is adsorbed. Energies are electronic, with no zero-point energy unless they say so. PET-MAD ran with D3 dispersion. The slab is Ru64, with its lowest 32 atoms held, in a cell of 1.02 nm² by 25 Å, with a dipole correction. Its k-mesh is 2×2 shifted for structures and 3×3 shifted for energies, which are extrapolated from a Gaussian smearing of 0.2 eV. Each energy had a search for lower electronic states. rev-vdW-DF2's also tested for a magnet, and the other methods have spin only where it found one. In a bond or a structure the slab's atoms are marked (s) and the layer's (l), and z is from the slab's highest atom under the layer alone. Atoms count as bonded within 1.22 times the sum of their covalent radii plus 0.1 Å, and hollows of different stacking aren't told apart. Wavenumbers are with the slab held still, so by the reduced mass the stretch of a bond to one of its atoms is too low, by up to about half where that atom is much the lighter. The layer is held still too, so the stretch of a heavy atom's bond to one of its light atoms can be several times too low. The layer's copies are spectators, and whatever the equation names is added to them. Every structure has that same count, which stay whole on the slab but are arranged anew, and its energy is taken against the layer alone, as its own search arranged it, which needn't be the lowest way. What is added can squeeze the spectators into the rest of a small cell, which can cost more than on a wide face at this coverage. Only a metal atom that is added, bare or in a complex, may bond to spectators, and not if one of its ligands is their like. Any other bond to one counts as another species, and so as another step. Whether such a layer would form, or last at a process's temperature, isn't tested here. Each reactant and product is at its lowest found, in a cell of its own with the whole layer.", "the_layer_alone_in_rev-vdW-DF2": {"copies_by_their_bonds": {"C to 3 Ru": 4, "C to 2 Ru": 2}}, "search": "The learned potential PET-MAD began 18 scans and 40 guesses with the bonds half made, tried tops in 112 further arrangements of the spectators, and refined the lowest. DFT tried 3 of its lowest paths, and a lower one may exist. Moves between sites, of the spectators too, are taken to be faster than the step.", "known_errors": ["Against 15 barriers of small molecules on Ru, Rh, Ir and NiAl, derived from measurements (three are those of functionals that match molecular beams, one of them RPBE), the mean absolute error was 0.41 eV (46% of the mean size) in rev-vdW-DF2, 0.50 (55%) in r²SCAN+rVV10, 0.35 (39%) in optB88-vdW and 0.16 (18%) in RPBE. On average rev-vdW-DF2 put the 7 from the gas 0.56 eV (77%) too low, the 5 splittings on the surface 0.29 eV (31%) too low and the 3 recombinations 0.28 eV (22%) too high. In rev-vdW-DF2, 29 differences between them of over 0.2 eV (0.87 on average) were 58% off, and 86% had the right sign. So rev-vdW-DF2 missed our pass mark (0.2 eV and 25%, with differences under 50% off and 85% right in sign). RPBE met it. Trends between faces are barely tested. No measured case had a halogen, a precursor or a large ligand, or was on Mo or a silicide.", "That check is of clean faces. Among spectators only two values were checked, water's binding among O on Ru and CO's barrier to burning among O on Rh (with 0.44 of a layer, against the measured 0.5), and the mean absolute error was 0.18 eV (20% of the mean size) in rev-vdW-DF2, 0.33 (37%) in r²SCAN+rVV10, 0.18 (21%) in optB88-vdW and 0.27 (30%) in RPBE. These are too few for a pass.", "A lower arrangement may exist. A fragment that is no step's reactant has seldom had such a start.", "Of 161 random states and tops on covered faces, a search twice as long from another seed found one lower by over 0.1 eV for 29 (18%), by 1.12 eV at most, and only a higher one for 25. It found one for 1 of the 2 that had none.", "In 14 random cases with no spin in the narrower cells, VASP's r²SCAN+rVV10 gave the saddles' heights over their two ends within 0.008 eV of this program's on average (1.0% of their mean size), and 0.04 eV at worst."], "outcome": "The top is a saddle that was converged on DFT's forces, with a negative curvature along its mode. DFT relaxations from its two sides gave the structures before and after it. Those could stop at 0.05 eV/Å, so either may be a shelf and no true minimum.", "top_above_the_reactants_eV": {"covered": {"rev-vdW-DF2": 1.27, "r²SCAN+rVV10": 1.32, "optB88-vdW": 1.28, "RPBE": 1.74, "range": "0.47 eV, 34% of their mean size (0.05 eV without RPBE)"}, "clean": {"rev-vdW-DF2": 0.81, "r²SCAN+rVV10": 0.78, "optB88-vdW": 0.92, "RPBE": 1.16}}, "top_above_the_free_molecule_eV": {"covered": {"rev-vdW-DF2": 0.68, "r²SCAN+rVV10": 0.62, "optB88-vdW": 0.48, "RPBE": 2.11, "range": "1.63 eV, 168% of their mean size (0.20 eV without RPBE)", "signs": "agree"}, "clean": {"rev-vdW-DF2": -0.1, "r²SCAN+rVV10": -0.32, "optB88-vdW": -0.05, "RPBE": 1.14}}, "rise_of_the_top_from_the_clean_face_eV": {"rev-vdW-DF2": 0.78, "r²SCAN+rVV10": 0.94, "optB88-vdW": 0.52, "RPBE": 0.97, "range": "0.45 eV, 56% of their mean size (0.42 eV without RPBE)", "signs": "agree"}, "rates": {"about": "By transition-state theory, at kT/h over the highest in free energy of the top and the two sides, with no tunnelling, diffusion or count of equivalent paths. Where two fragments meet, a constant is per site, and is to be multiplied by both coverages. The adsorbate's atoms vibrate harmonically on a rigid slab, with imaginary modes and those under 50 cm⁻¹ raised to that, which understates the entropy of what is loosely bound. They leave out the layer's own vibrations and the entropy of its arrangements. The products apart have no energy here, so no rise to them is counted.", "°C": [200, 300, 400], "forward": {"rev-vdW-DF2_zero_point_change_to_the_top_eV": -0.18, "rev-vdW-DF2_prefactor_over_the_top_at_300_°C_per_s": "3.6e+11", "log10_rate_constant_per_s": {"rev-vdW-DF2": [-0.1, 1.9, 3.4], "r²SCAN+rVV10": [-0.7, 1.5, 3.0], "optB88-vdW": [-0.2, 1.9, 3.3], "RPBE": [-5.1, -2.2, -0.1], "range": [5.0, 4.1, 3.5], "range_without_RPBE": [0.6, 0.4, 0.4]}}, "from_the_gas": {"about": "Of an ideal gas that is trapped at every collision, and then either leaves or takes this step, on 15 sites a nm². It assumes a free way to where the path begins, which may be a ready hole in the layer, so the real chance may be orders of magnitude lower.", "collisions_per_site_and_s_at_10_Pa": [10000.0, 9500.0, 8700.0], "log10_chance_per_collision_if_the_way_in_is_free": {"rev-vdW-DF2": [-11.1, -10.0, -9.2], "r²SCAN+rVV10": [-10.5, -9.5, -8.7], "optB88-vdW": [-9.0, -8.2, -7.7], "RPBE": [-26.4, -22.6, -19.9], "range": [17.4, 14.4, 12.2], "range_without_RPBE": [2.1, 1.8, 1.5]}}}, "in_rev-vdW-DF2": {"apart": {"CH3CH(CH3)OH*": "O to 1 Ru", "H*": "H to 3 Ru"}, "along_the_path": {"before": {"eV_against_the_top_on_the_structures_mesh": -1.0, "parting_C5–H6_Å": 1.12, "bonded": "O to 1 Ru"}, "top": {"eV_against_the_top_on_the_structures_mesh": 0.0, "parting_C5–H6_Å": 1.57, "bonded": "C to 1 Ru; H to 1 Ru; O to 1 Ru"}, "after": {"eV_against_the_top_on_the_structures_mesh": -0.57, "parting_C5–H6_Å": 2.36, "bonded": "C to 1 Ru; H to 3 Ru; O to 1 Ru"}}, "at_the_top": {"bonds_to_the_slab_Å": {"C5–Ru(s)": [2.52], "H6–Ru(s)": [1.71], "O11–Ru(s)": [2.28]}, "own_bonds_Å": {"C1–C5": 1.52, "C5–C7": 1.51, "C5–O11": 1.45}, "bader_charge_e": -0.16, "bader_charges_e": {"C1": 0.01, "C5": 0.31, "C7": 0.04, "O11": -1.04}, "work_function_eV": {"the_layer_alone": 3.84, "with_it": 3.98}, "wavenumbers_cm-1": "955i 99 133 154 185 228 249 275 319 391 442 489 555 605 765 899 925 966 1055 1085 1126 1292 1338 1351 1368 1404 1433 1436 1739 2822 2894 2918 2977 3028 3048 3203", "to_the_nearest_spectators_Å": ["H10–H(l) 1.96", "H8–H(l) 2.10", "H12–H(l) 2.15"], "structure_Å": "C1 0.00 0.00 3.47; H2 0.44 0.99 3.65; H3 -0.45 -0.37 4.41; H4 0.81 -0.69 3.17; C5 -1.08 0.08 2.40; H6 0.04 0.12 1.30; C7 -2.25 0.90 2.88; H8 -3.11 0.85 2.17; H9 -2.62 0.49 3.84; H10 -1.98 1.95 3.02; O11 -1.61 -1.25 2.17; H12 -0.83 -1.85 2.02; Ru(s) -0.80 0.92 0.04; Ru(s) -2.13 -1.38 -0.05; H(l) -0.29 2.84 2.57; H(l) -4.04 2.69 2.59; H(l) -1.21 -3.97 2.07"}}, "notes": ["In RPBE the reactant lies above the free molecule at this structure, so barriers and rates from that state mean little there."], "run_times": ["a search for a fragment's layers with the learned potential PET-MAD (120 atoms): 2,572 s on 16 vCPUs (AMD EPYC).", "anneals by molecular dynamics, and relaxations with a learned potential, and not DFT (88 atoms): 100 s on one shared H100.", "relaxations with a learned potential, and not DFT (88 atoms): 2 s on one shared H100.", "rev-vdW-DF2 relaxation of a slab in our DFT code, 4 runs (88 atoms): 51 to 123 s each on 16 vCPUs (AMD EPYC).", "rev-vdW-DF2 single point on a slab in our DFT code, with a search for lower electronic states, 4 runs (88 to 100 atoms): 25 to 446 s each on 16 vCPUs (AMD EPYC, Intel Xeon).", "a search for a fragment's poses with the learned potential PET-MAD (76 atoms): 499 s on 16 vCPUs (AMD EPYC).", "a search for a step's saddles with the learned potential PET-MAD, 2 runs (76 to 100 atoms): 849 to 2,230 s each on 16 vCPUs (AMD EPYC, Intel Xeon).", "a search for a fragment's poses among spectators with the learned potential PET-MAD (100 atoms): 532 s on 16 vCPUs (AMD EPYC).", "rev-vdW-DF2 search for a saddle and its ends in our DFT code, with the learned potential PET-MAD choosing the steps (100 atoms): 2,132 s on 16 vCPUs (Intel Xeon).", "r²SCAN+rVV10 single point on a slab in our DFT code, with a search for lower electronic states, 2 runs (88 to 100 atoms): 154 to 623 s each on 16 vCPUs (AMD EPYC, Intel Xeon).", "optB88-vdW single point on a slab in our DFT code, with a search for lower electronic states, 2 runs (88 to 100 atoms): 70 to 80 s each on 16 vCPUs (AMD EPYC, Intel Xeon).", "RPBE single point on a slab in our DFT code, with a search for lower electronic states, 2 runs (88 to 100 atoms): 59 to 70 s each on 16 vCPUs (AMD EPYC, Intel Xeon).", "rev-vdW-DF2 force constants of an adsorbate by finite differences in our DFT code, 2 runs (100 atoms): 676 to 1,978 s each on 16 vCPUs (AMD EPYC, Intel Xeon)."]}